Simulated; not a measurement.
{"formula": "Fr2RbF3", "space_group": "Immm", "property": "electric field gradients and quadrupole couplings", "method": {"name": "r²SCAN", "program": "dft", "known_error": "In our tests on 74 crystals, 83 quadrupole couplings of various elements lay typically 10% from the measured ones, and within 25% four times in five, though small ones can be far off."}, "notes": ["The gradients are for atoms at rest. Vzz is the tensor's principal value of largest size. A coupling is the size of eQVzz/h, for the isotope's tabulated quadrupole moment Q (Stone, IAEA, INDC(NDS)-0833, 2021). A site's number counts its element's sites in the structure's order.", "We haven't compared a gradient at Fr with measurement, so the known error doesn't cover it.", "The values leave out spin–orbit coupling.", "The remaining notes are on the crystal's structure and ground state.", "Nearly all the compounds of Fr from which the hull is built are copies of like elements' compounds, so a missing competing phase is likelier than usual.", "The gap of a halide in r²SCAN is typically 25 to 35% too narrow, by our tests.", "With spin–orbit coupling a gap in r²SCAN is usually too narrow, so it needn't be nearer the real one than the gap without."], "values": {"sites": {"Fr": {"Vzz_1e21_V_per_m2": 6.84, "asymmetry": 0.25}, "Rb": {"Vzz_1e21_V_per_m2": -3.6, "asymmetry": 0.71, "Vzz_axis": "along a", "isotope": "87Rb", "quadrupole_coupling_size_MHz": 11.6, "highest_NQR_line_MHz": 6.27}, "F1": {"Vzz_1e21_V_per_m2": 1.05, "asymmetry": 0.27}, "F2": {"Vzz_1e21_V_per_m2": -0.47, "asymmetry": 0.54}}}, "structure": {"cell": {"a": 4.221, "b": 6.008, "c": 12.767}, "sites": [["Fr", "4i", 0, 0, 0.3324], ["Rb", "2a", 0, 0, 0], ["F", "2d", 0.5, 0, 0.5], ["F", "4j", 0.5, 0, 0.1497]], "relaxed_in": "r²SCAN", "starting_structure": "a guess, made by putting other elements into another crystal's structure, with its cell estimated from like compounds, by learned potentials and a fit to DFT's volumes"}, "ground_state": {"method": "r²SCAN", "program": "dft", "energy_above_hull_meV_per_atom": 12, "magnetic_order": "none"}, "run_times": {"this_property": ["r²SCAN single point with electric field gradients (6 atoms, 243 k-points): 18 s on 4 vCPUs (Intel Xeon)."]}}